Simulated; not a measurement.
{"formula": "CsBa2(N3)5", "space_group": "Pnma", "property": "relaxed structure and formation energy", "method": {"name": "r²SCAN", "program": "dft", "known_error": "On compounds other than oxides and halides in our tests, it missed measured formation enthalpies by 0.06 eV per atom and volumes by 1.6% on average. Its competing phases and elements may have used any of our builds. Put on one zero, their energies agreed within 0.13 meV per atom in nine of ten, but about one magnetic run in fifty ended in another state."}, "notes": ["The hull is built from a list of measured and predicted phases of these elements, in the same method. Most of those were relaxed by a learned potential and then loosely by DFT, which in a few left the potential's cell as it was.", "A label such as N1 counts that element's sites, in the structure's order.", "The formation energy is relative to bcc Cs, bcc Ba and N₂ molecules.", "Our list of phases has no other structure of this formula, so none was compared.", "r²SCAN makes azides too stable beside N₂. In our tests without dispersion, 11 metal azides all came out below their measured formation enthalpies (Gray and Waddington, 1956, Proc. R. Soc. Lond. A 235, 106), by 0.5 to 1.1 eV for each N₃ group. So an azide can seem stable though the real one would release energy by giving off N₂.", "The gap in r²SCAN is typically 20 to 30% too narrow, by our tests."], "values": {"formation_energy_eV_per_atom": -0.233, "energy_above_hull_meV_per_atom": 43, "cohesive_energy_eV_per_atom": 4.49, "band_gap_eV": 4.35, "gap_is_direct": true, "least_direct_gap_eV": 4.35, "density_g_per_cm3": 3.25, "volume_Å3_per_atom": 17.53, "magnetic_order": "none", "dimensions_of_bonding": 3, "is_polar": false, "nearest_neighbours_Å": {"N–N": 1.17, "Ba–N": 2.83, "Cs–N": 3.15}, "neighbours": {"Cs": "22 N at 3.15 to 3.85 Å", "Ba": "9 N at 2.83 to 3.08 Å [2 more N at 3.46 to 3.56 Å]", "N1 and N10": "1 N at 1.17 to 1.18 Å and 2 Ba at 2.85 to 2.93 Å", "N2, N5 and N7": "2 N at 1.17 to 1.18 Å (178 to 179° apart) and 1 Cs at 3.33 to 3.46 Å", "N3": "2 N at 1.17 Å (179° apart) and 2 Cs at 3.39 and 3.56 Å", "N4, N6 and N9": "1 N at 1.17 to 1.18 Å, 2 Ba at 2.83 to 3.08 Å and 1 Cs at 3.35 to 3.65 Å", "N8": "1 N at 1.17 Å, 1 Ba at 2.88 Å and 1 Cs at 3.15 Å"}, "lowest_mixture_of_other_formulas": [{"formula": "N2", "space_group": "Pa-3", "share_of_atoms": 0.444, "formation_energy_eV_per_atom": -0.016, "structure_is_from": "the Materials Project"}, {"formula": "BaN2", "space_group": "C2/c", "share_of_atoms": 0.333, "formation_energy_eV_per_atom": -0.68, "structure_is_from": "the Materials Project"}, {"formula": "CsN3", "space_group": "I4/mcm", "share_of_atoms": 0.222, "formation_energy_eV_per_atom": -0.192, "structure_is_from": "the Materials Project"}], "energy_above_that_mixture_meV_per_atom": 43}, "measured": ["Measured at an unlisted temperature: a = 12.928 Å, b = 10.966 Å and c = 8.858 Å (Krischner et al., Zeitschrift für Kristallographie 159, 225, 1982; COD 8103709). The relaxed volume is 0.5% larger. In the measured cell, the relaxed fractional coordinates put every atom within 0.13 Å of its measured place. One N atom's nearest N in the measured crystal lies at 1.23 Å, and in the relaxed one those two lie 1.17 Å apart. Either the calculation or the measurement may be at fault, since published coordinates are often much less sure than the cell.", "Measured: volume 17.44 Å³/atom (diffraction)."], "structure": {"cell": {"a": 12.886, "b": 10.988, "c": 8.915}, "sites": [["Cs", "4c", 0.0163, 0.25, 0.1105], ["Ba", "8d", 0.1779, 0.0109, 0.5536], ["N", "4c", 0.0838, 0.25, 0.5306], ["N", "4c", 0.2097, 0.25, 0.8406], ["N", "4c", 0.2489, 0.25, 0.2876], ["N", "4c", 0.4083, 0.25, 0.0404], ["N", "4c", 0.4958, 0.25, 0.0039], ["N", "8d", 0.0233, 0.5042, 0.3182], ["N", "8d", 0.0641, 0.5375, 0.2072], ["N", "8d", 0.1055, 0.5672, 0.0965], ["N", "8d", 0.2088, 0.1431, 0.8413], ["N", "8d", 0.2517, 0.6433, 0.7876]], "relaxed_in": "r²SCAN", "before_relaxation": {"source": "a measured one from the Crystallography Open Database", "space_group": "Pnma", "cell": {"a": 12.928, "b": 10.966, "c": 8.858}, "sites": [["Cs", "4c", 0.0158, 0.25, 0.1072], ["Ba", "8d", 0.1771, 0.0113, 0.5535], ["N", "4c", 0.092, 0.25, 0.527], ["N", "4c", 0.21, 0.25, 0.842], ["N", "4c", 0.251, 0.25, 0.288], ["N", "4c", 0.411, 0.25, 0.037], ["N", "4c", 0.499, 0.25, 0.003], ["N", "8d", 0.022, 0.506, 0.316], ["N", "8d", 0.065, 0.542, 0.207], ["N", "8d", 0.108, 0.578, 0.101], ["N", "8d", 0.207, 0.141, 0.845], ["N", "8d", 0.249, 0.64, 0.79]]}}, "notes_on_the_results": {"notes": ["DFT reaches this structure both by itself and after a learned potential has taken the relaxation's first steps. No distortion of lower symmetry was looked for, except any that an order of spins or orbitals brings, so the crystal may be unstable against one.", "Through its 9 N, Ba shares edges with 3 Ba, and corners with 2 Ba. That count leaves out Cs.", "No moments survive from a start with parallel spins.", "The band gap is direct, at Γ."]}, "run_times": {"relaxation_and_ground_state": ["The learned potential PET-MAD, first guess at the structure, which DFT may not use (72 atoms): 37 s on 4 vCPUs (AMD EPYC).", "r²SCAN single point, 3 runs (72 atoms): from 34 s (8 k-points, spin-polarised) to 42 s (36 k-points) on 16 vCPUs (Intel Xeon), summing to 1.8 min.", "r²SCAN relaxation, 2 runs (72 atoms, 8 k-points, 6 steps): 31 to 36 s each on 16 vCPUs (Intel Xeon).", "r²SCAN single point with band energies, 2 runs (72 atoms, 12 k-points): 26 s (bands at 4 k-points) and 86 s (bands at 46 k-points) on 16 vCPUs (Intel Xeon).", "Together these used 80 vCPU-minutes."]}}